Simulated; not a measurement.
{"formula": "Ba2AgZn3", "space_group": "Cm", "property": "orbital make-up of the electronic states", "method": {"name": "r²SCAN, with Löwdin's projections of the states", "program": "our DFT code", "known_error": "In our tests on 61 crystals, our DFT code and VASP agreed within 0.05 eV on a centre and 1 point on a share nine times in ten, but another choice of orbitals often changes a share by 10 to 60% of itself, and typically moves a centre by 0.1 eV, or by 0.3 for an early metal's d and 0.7 for a metal's p."}, "notes": ["Our DFT code projects the states on free atoms' orbitals, made orthogonal by Löwdin's method, and our own script averages over energy, so counts and shares are approximate.", "A shell's centre is the mean energy of the middle 80% of its filled states, over all its element's atoms, and its marks are the means around their 10% and 90% points. Its count includes its share of the bonds, so a formally empty shell has one too.", "In our tests against measurement (in arXiv:1505.05245 and arXiv:2007.11150), r²SCAN put the d states of Zn and Cd 1.6 to 3.2 eV too high.", "Energies are from the Fermi level, and states are counted down to −12 eV, or −17 for Ba 5p and Zn 3d. A shell may have gaps between its marks, so its centre is a mean and needn't be a level. Weight in a distant band can pull a mark far out, and the centre too.", "Densities of states are of both spins, and are converged to about 5%, except beside narrow peaks and in dips. Those at the Fermi level are averaged over about 0.1 eV, so beside a steep edge they take in its tail.", "The empty d shell of Ba is projected on for the shares, and not for the counts.", "The d shell of Ba is wide enough to take in part of the neighbours' states, so its weight at the Fermi level can be too high.", "These states are calculated without spin–orbit coupling, which would split Ba 5p."], "caution": "Some of these results are doubtful; see the notes after them.", "values": {"filled_shells": {"Ba 5p": {"electrons_per_atom": 6.0, "centre_eV": -14.01, "lower_mark_eV": -14.3, "upper_mark_eV": -13.8}, "Ag 4d": {"electrons_per_atom": 9.9, "centre_eV": -4.92, "lower_mark_eV": -5.3, "upper_mark_eV": -4.4}, "Zn 3d": {"electrons_per_atom": 10.0, "centre_eV": -7.28, "lower_mark_eV": -7.5, "upper_mark_eV": -7.0}}, "states_at_the_fermi_level_per_eV_per_atom": 0.76, "mean_states_per_eV_per_atom_in_ranges_from_the_fermi_level": {"−1.5 to 0 eV": 0.46, "−0.3 to 0 eV": 0.71, "0 to 0.3 eV": 0.56, "0 to 1.5 eV": 0.54}, "shares_at_the_fermi_level_percent": {"Ba 5d": 52, "Ag 4d": 1, "the rest": 46}, "states_at_the_fermi_level_per_eV_per_atom_of_its_element": {"Ba 5d": 1.19, "Ag 4d": 0.04, "Zn 3d": 0.007}}, "structure": {"cell": {"a": 11.175, "b": 5.014, "c": 8.028, "beta": 135.3}, "sites": [["Ba", "2a", 0, 0, 0], ["Ba", "2a", 0.1158, 0, 0.622], ["Ag", "2a", 0.3969, 0, 0.5781], ["Zn", "2a", 0.3976, 0, 0.2221], ["Zn", "2a", 0.7119, 0, 0.3881], ["Zn", "2a", 0.725, 0, 0.0613]], "relaxed_in": "r²SCAN", "starting_structure": "a calculated one from the Open Quantum Materials Database"}, "ground_state": {"method": "r²SCAN", "program": "our DFT code", "energy_above_hull_meV_per_atom": 41, "magnetic_order": "none"}, "notes_on_the_results": {"notes": ["Within 1.5 eV of the Fermi level the density of states, per eV and atom and averaged over about 0.1 eV, is highest (0.83) at +0.75 eV. It stays above half of that from −0.68 to +1.08 eV. Within 1.5 eV of the Fermi level it is lowest (0.19) at +1.40 eV.", "The rest of the states lies in shells that aren't named, such as most elements' outer s, or in no orbital, as between the atoms. At the Fermi level it is so large that the named shells are a poor description. Most metals' empty p shells aren't projected on, so their neighbours' counts and shares take in part of that weight.", "The remaining notes are on the crystal's structure and ground state.", "Another structure of this formula, one from Alexandria in space group Fmmm, lies 12 meV per atom below the crystal."]}, "run_times": {"this_property": ["Our DFT code, r²SCAN single point with density of states, 2 runs (6 atoms, 9×9×9 k-mesh, 16×16×16 k-mesh for the density of states): 71 to 95 s each on 16 vCPUs (AMD EPYC).", "Of these, the runs added for the analysis of the shells (methods run: r²SCAN) used 19 vCPU-minutes.", "Of these, the runs added for the analysis of the Fermi level (methods run: r²SCAN) used 25 vCPU-minutes.", "A calculation may also rest on runs that weren't added for it."]}}